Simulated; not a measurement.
{"formula": "Ca2EuIrO6", "space_group": "R-3", "property": "orbital make-up of the electronic states", "method": {"name": "r²SCAN, with Löwdin's projections of the states", "program": "our DFT code", "known_error": "In our tests on 61 crystals, our DFT code and VASP agreed within 0.05 eV on a centre and 1 point on a share nine times in ten, but another choice of orbitals often changes a share by 10 to 60% of itself, and typically moves a centre by 0.1 eV, or by 0.3 for an early metal's d and 0.7 for a metal's p."}, "notes": ["Our DFT code projects the states on free atoms' orbitals, made orthogonal by Löwdin's method, and our own script averages over energy, so counts and shares are approximate.", "A shell's centre is the mean energy of the middle 80% of its filled states, over all its element's atoms, and its marks are the means around their 10% and 90% points. Its count includes its share of the bonds, so a formally empty shell has one too.", "What a shell has below the lowest energy that is counted, as in the 2s bands of N, O and F, is left out, so its count can be short.", "Energies are from the Fermi level, and states are counted down to −12 eV. A shell may have gaps between its marks, so its centre is a mean and needn't be a level. Weight in a distant band can pull a mark far out, and the centre too.", "Densities of states are of both spins, and are converged to about 5%, except beside narrow peaks and in dips. Those at the Fermi level are averaged over about 0.1 eV, so beside a steep edge they take in its tail.", "The rest of the states lies in shells that aren't named, such as most elements' outer s, or in no orbital, as between the atoms. Most metals' empty p shells aren't projected on, so their neighbours' counts and shares take in part of that weight.", "The empty d shell of Ca is projected on for the shares, and not for the counts.", "The d shells of Ca and Eu are wide enough to take in part of the neighbours' states, so their weight in the filled states and at the Fermi level can be too high.", "These states are calculated without spin–orbit coupling, which would split Eu 4f and Ir 5d.", "The remaining notes are on the crystal's structure and ground state.", "r²SCAN can make the volume of a compound of divalent Eu 5% too small. It also binds trivalent Eu too weakly, by about 0.6 eV for each Eu atom beyond its usual error, in our test against measurement.", "The magnetic orders were compared without spin–orbit coupling, which is strong on Ir, and can change which is lowest.", "r²SCAN can give a metal moments that are too large, or that the real one lacks, and can choose the wrong order."], "caution": "The crystal's structure or ground state is in some doubt; see the notes after the results.", "values": {"filled_shells": {"Eu 5d": {"electrons_per_atom": 1.2, "centre_eV": -3.93, "lower_mark_eV": -6.5, "upper_mark_eV": -1.6}, "Eu 4f": {"electrons_per_atom": 6.4, "centre_eV": -0.82, "lower_mark_eV": -1.8, "upper_mark_eV": -0.4}, "Ir 5d": {"electrons_per_atom": 6.3, "centre_eV": -4.78, "lower_mark_eV": -6.7, "upper_mark_eV": -0.6}, "O 2p": {"electrons_per_atom": 5.0, "centre_eV": -3.54, "lower_mark_eV": -6.2, "upper_mark_eV": -1.8}}, "states_at_the_fermi_level_per_eV_per_atom": 0.35, "mean_states_per_eV_per_atom_in_ranges_from_the_fermi_level": {"−1.5 to 0 eV": 0.67, "−0.3 to 0 eV": 0.32, "0 to 0.3 eV": 0.32, "0 to 1.5 eV": 0.2}, "shares_at_the_fermi_level_percent": {"Eu 4f": 47, "Ir 5d": 27, "O 2p": 20, "Eu 5d": 2, "Ca 3d": 2, "the rest": 2}, "states_at_the_fermi_level_per_eV_per_atom_of_its_element": {"Ca 3d": 0.028, "Eu 5d": 0.077, "Eu 4f": 1.63, "Ir 5d": 0.94, "O 2p": 0.11}}, "structure": {"cell": {"a": 5.832, "c": 13.687}, "sites": [["Ca", "6c", 0, 0, 0.2739], ["Eu", "3a", 0, 0, 0], ["Ir", "3b", 0, 0, 0.5], ["O", "18f", 0.0401, 0.2909, 0.5834]], "relaxed_in": "r²SCAN", "starting_structure": "a calculated one, made by putting other elements into a structure from the Materials Project or the Crystallography Open Database and relaxing it with the learned potential PET-OMat"}, "ground_state": {"method": "r²SCAN", "program": "our DFT code", "energy_above_hull_meV_per_atom": 61, "magnetic_order": "ferrimagnetic"}, "notes_on_the_results": {"notes": ["Within 1.5 eV of the Fermi level the density of states, per eV and atom and averaged over about 0.1 eV, is highest (1.45) at −0.90 eV. It stays above half of that from −1.03 to −0.43 eV. Within 1.5 eV of the Fermi level it is lowest (0.000) at the upper end of that range.", "The remaining notes are on the crystal's structure and ground state.", "Its Eu has a moment of about 6 μB, which marks it as trivalent, or nearly so. The real trivalent ion has no moment in its ground state, since its orbital moment, which is left out here, cancels its spin. r²SCAN also puts its one empty majority-spin 4f level at or just above the Fermi level, which closes any real gap or makes it far too narrow.", "r²SCAN puts europium's filled 4f states too high, which often closes a gap, and then makes its magnetic order unreliable. In that functional the crystal's electrons nearly fill whole bands, so the real one may well be a semiconductor."]}, "run_times": {"this_property": ["Our DFT code, r²SCAN single point with density of states, 2 runs (10 atoms, 8×8×8 k-mesh, 14×14×14 k-mesh for the density of states, spin-polarised): 39 s to 1.7 min each on 16 vCPUs.", "Of these, the runs added for the analysis of the shells (methods run: r²SCAN) used 27 vCPU-minutes.", "Of these, the runs added for the analysis of the Fermi level (methods run: r²SCAN) used 10 vCPU-minutes.", "A calculation may also rest on runs that weren't added for it."]}}